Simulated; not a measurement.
{"formula": "Sb2Te3", "space_group": "C2/m", "property": "self-trapping of a carrier as a small polaron", "of": {"carrier": "hole"}, "method": {"name": "r²SCAN+rVV10 supercell at one k-point, searched from several distortions in PBEsol, with the carrier's self-interaction avoided by taking its energy from an orbital of the distorted, neutral cell and its forces from a run with a twentieth of it", "program": "VASP 6.6.1, with our DFT code for the permittivities", "known_error": "In 34 cases in oxides and halides, of which only three were free holes, it agreed with measurement on whether a carrier traps itself."}, "notes": ["A starting distortion around a single atom was calculated for Te and Sb.", "Only a few of the crystal's bonds and sites were distorted, so a trap elsewhere isn't ruled out.", "The values leave out spin–orbit coupling.", "The remaining notes are on the crystal's structure and ground state.", "Without spin–orbit coupling, a narrow gap in r²SCAN+rVV10 of a compound of Sb, Te, Hg or Tl can be too wide as well as too narrow.", "With spin–orbit coupling a gap in r²SCAN+rVV10 is usually too narrow, so it needn't be nearer the real one than the gap without."], "structure": {"cell": {"a": 15.457, "b": 4.247, "c": 10.175, "beta": 95.4}, "sites": [["Sb", "4i", 0.0185, 0, 0.2855], ["Sb", "4i", 0.2352, 0, 0.6837], ["Te", "4i", 0.1698, 0, 0.1454], ["Te", "4i", 0.3638, 0, 0.5035], ["Te", "4i", 0.427, 0, 0.1381]], "relaxed_in": "r²SCAN+rVV10", "starting_structure": "a calculated one from the Materials Project"}, "values": {"trapping_energy_eV": 0.0}, "ground_state": {"method": "r²SCAN+rVV10", "program": "our DFT code", "energy_above_hull_meV_per_atom": 41, "magnetic_order": "none"}, "notes_on_the_results": {"notes": ["The supercell has 50 atoms, and its images lie 10.2 Å apart. In that cell, at one mean-value k-point, away from Γ, VASP relaxed six starting distortions with PBEsol, in which none bound the hole, and then the likeliest of them with r²SCAN+rVV10. In r²SCAN+rVV10, at that k-point, the undistorted cell's highest filled orbital is 84% on Te and 16% on Sb, counting only what lies within spheres about the atoms.", "No self-trapped hole was found. From the likeliest starting structure it spread too far to count as localised in both functionals, even when the forces that it exerts on the atoms were artificially increased. So the trapping energy is given as 0. A large polaron, wider than the cell, isn't ruled out.", "The remaining notes are on the crystal's structure and ground state.", "The crystal lies 41 meV per atom above another structure of this formula, a measured one (COD 9007590) in space group R-3m, whose strongest bonds, judged by their lengths, form layers."]}, "run_times": {"this_property": ["Our DFT code, r²SCAN single point, 2 runs (10 atoms): 9 s (36 k-points) and 16 s (120 k-points) on 4 vCPUs (AMD EPYC).", "Our DFT code, r²SCAN single point with band energies, 4 runs (10 atoms, 81 k-points): from 7 s (bands at 68 k-points) to 13 s (bands at 132 k-points) on 16 vCPUs (AMD EPYC), summing to 39 s.", "Our DFT code, r²SCAN single point with band energies, 2 runs (10 atoms, 81 k-points): 13 s (bands at 10 k-points) and 18 s (bands at 30 k-points) on 4 vCPUs (AMD EPYC).", "Our DFT code, r²SCAN DFPT permittivity and Born charges with their ground state (10 atoms, 30 k-points): 2.9 min on 16 vCPUs (AMD EPYC).", "Our DFT code, r²SCAN DFPT Γ-point phonons with their ground state (10 atoms, 30 k-points): 6.9 min on 16 vCPUs (AMD EPYC)."]}}